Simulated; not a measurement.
{"formula": "Ni4B3", "space_group": "C2/c", "property": "pair of antisites", "of": {"defect": "B and Ni on each other's sites", "charge": 0}, "method": {"name": "r²SCAN supercell, relaxed in a fixed cell", "program": "dft", "known_error": "It wasn't checked against measurement; in seven tests a larger cell changed it by up to 0.34 eV, and may change it by more where the two atoms aren't neighbours or leave their sites."}, "notes": ["Two nearby atoms of unlike elements, from among B and Ni, were exchanged in a supercell of 84 atoms that repeats every 9.3 Å, and all atoms were relaxed in the fixed cell.", "An element's sites are numbered in the order in which the structure lists them."], "structure": {"cell": {"a": 6.302, "b": 4.856, "c": 7.796, "beta": 101.69}, "sites": [["Ni", "8f", 0.0455, 0.2478, 0.4959], ["Ni", "8f", 0.207, 0.4288, 0.7914], ["B", "4e", 0, 0.919, 0.25], ["B", "8f", 0.2353, 0.0759, 0.9399]], "relaxed_in": "r²SCAN", "starting_structure": "a measured one from the Crystallography Open Database"}, "values": {"energy_to_exchange_two_nearby_atoms_eV": 2.0}, "ground_state": {"method": "r²SCAN", "program": "dft", "energy_above_hull_meV_per_atom": 0, "magnetic_order": "none"}, "notes_on_the_results": {"notes": ["The cheapest pair that stays exchanged is B1–Ni2 (2.07 Å), whose exchange takes 2.00 eV.", "The mean distance to the atoms that were nearest to each site goes from 1.97 to 2.15 Å with Ni on B1's site (3 B and 1 Ni, which end at 1.89 to 2.54 Å) and from 2.07 to 2.04 Å with B on Ni2's site (1 Ni and 4 B, which end at 1.84 to 2.68 Å). The distances that shorten by 0.4 Å or more, to under 3.6 Å, are 1 B–Ni from 2.56 to 2.05 Å, 2 B–Ni from 2.63 to 2.17 Å, 1 Ni–Ni from 3.42 to 2.65 Å, 1 Ni–Ni from 3.53 to 2.69 Å, 1 B–Ni from 3.17 to 2.56 Å, 1 B–Ni from 3.46 to 2.65 Å and 6 more, which may include new bonds. Besides, 1 B and 1 Ni move by 0.6 to 0.8 Å.", "A learned potential (PET-OMat) gave DFT its first guesses, and found no other low minimum by pushing the atoms around this pair, leaving aside any in which it goes back. Also relaxed: B1–Ni1 (2.47 Å), 0.67 eV higher; B2–Ni2 (2.05 Å), 1.64 eV higher; B2–Ni2 (3.71 Å), 1.84 eV higher; B2–Ni2 (3.37 Å), 1.94 eV higher; B2–Ni2 (3.48 Å), 2.04 eV higher; B2–Ni2 (3.61 Å), 2.25 eV higher; B2–Ni2 (3.68 Å), 2.32 eV higher; B2–Ni1 (3.54 Å), 2.36 eV higher; B2–Ni2 (3.34 Å), 2.38 eV higher; B2–Ni2 (3.45 Å), 2.41 eV higher; B2–Ni1 (3.53 Å), 2.90 eV higher. Part of that comparison is only on the relaxation's coarser k-points. B2–Ni1 (2.10 Å), B2–Ni1 (2.07 Å), B2–Ni2 (2.04 Å), B2–Ni1 (4.01 Å) and B2–Ni1 (3.55 Å) don't count, since on relaxing one of the two atoms goes back to its own site, or to another site of its element, or a like atom takes the site that it left. Further pairs were relaxed only with that potential, which puts B1–Ni2 (2.12 Å), B1–Ni1 (2.21 Å) and B2–Ni1 (3.84 Å) higher, though it can misrank them."]}, "run_times": {"this_property": ["The learned potential PET-OMat, relaxations of a supercell with an antisite pair, 2 runs (84 atoms): 92 s (12 defect positions) and 93 s (8 defect positions) on 16 vCPUs (AMD EPYC).", "r²SCAN relaxation in a fixed cell, 19 runs (84 atoms, 3×3×3 k-mesh): from 99 s (5 steps) to 6.7 min (17 steps) on 16 vCPUs, summing to 63 min.", "r²SCAN single point, 38 runs: from 20 s (14 atoms, 1,296 k-points) to 9.2 min (84 atoms, 216 k-points) on 16 vCPUs, summing to 2.4 h.", "r²SCAN single point (14 atoms, 162 k-points): 17 s on 4 vCPUs (AMD EPYC).", "Together these used 56 vCPU-hours.", "Its runs, timed or not, include those on the perfect crystal."]}}